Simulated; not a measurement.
{"formula": "Ra3In2O5F2", "space_group": "I4/mmm", "property": "relaxed structure and formation energy", "method": {"name": "r²SCAN", "program": "dft", "known_error": "On oxides and halides in our tests, it missed measured formation enthalpies by 0.07 eV per atom and volumes by 1% on average."}, "notes": ["A learned potential took the relaxation's first steps, and DFT finished it. No distortion of lower symmetry was looked for, except any that an order of spins or orbitals brings, so the crystal may be unstable against one.", "The values with spin–orbit coupling rest on a further run, with no atom moved. All the others leave it out.", "The hull is built from a list of measured and predicted phases of these elements, in the same method. Most of those were relaxed by a learned potential and then loosely by DFT, which in a few left the potential's cell as it was.", "A label such as Ra1 counts that element's sites, in the structure's order.", "The formation energy is relative to bcc Ra, tetragonal In, O₂ molecules and F₂ molecules.", "Our list of phases has no other structure of this formula, so none was compared.", "Nearly all the compounds of Ra from which the hull is built are copies of like elements' compounds, so a missing competing phase is likelier than usual.", "Radium has no stable isotope, so this crystal is radioactive.", "The gap of an oxide of Zn, Cd, In or tetravalent Sn in r²SCAN is often half the real one."], "values": {"formation_energy_eV_per_atom": -2.708, "energy_above_hull_meV_per_atom": 0, "cohesive_energy_eV_per_atom": 4.8, "band_gap_eV": 2.09, "gap_is_direct": false, "least_direct_gap_eV": 2.84, "density_g_per_cm3": 8.12, "volume_Å3_per_atom": 17.49, "magnetic_order": "none", "formation_energy_with_spin_orbit_eV_per_atom": -2.706, "band_gap_with_spin_orbit_eV": 2.1, "least_direct_gap_with_spin_orbit_eV": 2.74, "dimensions_of_bonding": 3, "is_polar": false, "nearest_neighbours_Å": {"In–O": 2.1, "In–F": 2.6, "Ra–O": 2.74}, "neighbours": {"Ra1": "12 O (4 at 3.00 and 8 at 3.19 Å) [RaO₁₂ cuboctahedron]", "Ra2": "4 O at 2.74 Å and 5 F (1 at 2.87 and 4 at 3.05 Å)", "In": "5 O (1 at 2.10 and 4 at 2.14 Å) and 1 F at 2.60 Å [InO₅ square pyramid]", "O1": "2 In at 2.10 Å (180° apart) and 4 Ra at 3.00 Å", "O2": "2 In at 2.14 Å (165° apart) and 4 Ra (2 at 2.74 and 2 at 3.19 Å)", "F": "1 In at 2.60 Å and 5 Ra (1 at 2.87 and 4 at 3.05 Å)"}, "shortest_distances_of_other_pairs_Å": {"Ra–In": 3.62}, "lowest_mixture_of_other_formulas": [{"formula": "Ra2InO3F", "space_group": "P4/nmm", "share_of_atoms": 0.583, "formation_energy_eV_per_atom": -2.711, "structure_is_by_analogy": true}, {"formula": "RaIn2O4", "space_group": "P2_1/m", "share_of_atoms": 0.292, "formation_energy_eV_per_atom": -2.111, "structure_is_by_analogy": true}, {"formula": "RaF2", "space_group": "Fm-3m", "share_of_atoms": 0.125, "formation_energy_eV_per_atom": -4.072}], "energy_above_that_mixture_meV_per_atom": -2}, "structure": {"cell": {"a": 4.236, "c": 23.397}, "sites": [["Ra", "2a", 0, 0, 0], ["Ra", "4e", 0, 0, 0.1764], ["In", "4e", 0, 0, 0.4104], ["O", "2b", 0, 0, 0.5], ["O", "8g", 0, 0.5, 0.1018], ["F", "4e", 0, 0, 0.2992]], "relaxed_in": "r²SCAN", "before_relaxation": {"source": "a guess, made by putting other elements into another crystal's structure, with its cell estimated from like compounds, by learned potentials and a fit to DFT's volumes", "space_group": "I4/mmm", "cell": {"a": 4.296, "c": 23.458}, "sites": [["Ra", "2a", 0, 0, 0], ["Ra", "4e", 0, 0, 0.1773], ["In", "4e", 0, 0, 0.4096], ["O", "2b", 0, 0, 0.5], ["O", "8g", 0, 0.5, 0.1036], ["F", "4e", 0, 0, 0.2984]]}}, "notes_on_the_results": {"notes": ["Through its 12 O, Ra1 shares faces with 6 Ra and 8 In, and corners with 12 Ra. Through its 4 O and 5 F, Ra2 shares faces with 5 Ra and 4 In, edges with 4 Ra, and corners with 8 Ra and 1 In. Through its 5 O and 1 F, In shares faces with 8 Ra, and corners with 1 Ra and 5 In (In–O–In 165 to 180°).", "The relaxed crystal is itself among the listed phases, one built by analogy with a form of Ba₃In₂O₅F₂.", "No moments survive from a start with parallel spins.", "The band gap is indirect, from the zone-boundary point k = (0.5, 0.5, 0) to Γ. The least direct gap lies at Γ. Here k is in the reciprocal axes of the conventional cell."]}, "run_times": {"relaxation_and_ground_state": ["The learned potential PET-MAD, first guess at the structure, which DFT may not use (12 atoms): 11 s on 4 vCPUs (Intel Xeon).", "r²SCAN single point, 3 runs (12 atoms): from 4 s (25 k-points) to 19 s (49 k-points, spin-polarised) on 4 vCPUs (AMD EPYC), summing to 34 s.", "r²SCAN relaxation (12 atoms, 49 k-points, 8 steps): 42 s on 4 vCPUs (AMD EPYC).", "r²SCAN single point with band energies, 2 runs (12 atoms, 49 k-points): 6 s (bands at 16 k-points) and 13 s (bands at 47 k-points) on 4 vCPUs (AMD EPYC).", "r²SCAN+SOC single point with band energies (12 atoms, 25 k-points, bands at 8 k-points): 32 s on 4 vCPUs (AMD EPYC).", "Together these used 9.2 vCPU-minutes."]}}